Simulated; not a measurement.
{"formula": "NbCr4Ga", "space_group": "F-43m", "property": "relaxed structure and formation energy", "method": {"name": "r²SCAN", "program": "dft", "known_error": "On alloys and other crystals with few anions or none in our tests, it missed measured formation enthalpies by 0.05 eV per atom and volumes by 1.5% on average. Its competing phases and elements may have used any of our builds. Put on one zero, their energies agreed within 0.13 meV per atom in nine of ten, but about one magnetic run in fifty ended in another state."}, "notes": ["A learned potential took the relaxation's first steps, and DFT finished it. No distortion of lower symmetry was looked for, except any that an order of spins or orbitals brings, so the crystal may be unstable against one.", "The hull is built from a list of measured and predicted phases of these elements, in the same method. Most of those were relaxed by a learned potential and then loosely by DFT, which in a few left the potential's cell as it was.", "In our tests the cohesive energies of 22 transition metals missed by 0.4 eV per atom on average, and a compound carries its elements' errors in proportion.", "The states at the Fermi level are averaged over about 0.1 eV.", "The formation energy is relative to bcc Nb, antiferromagnetic bcc Cr and α-Ga.", "Our list of phases has no other structure of this formula, so none was compared.", "r²SCAN puts the magnetic metals Cr, Fe and Co too low in energy beside many of their compounds, so one that has been made can seem unstable, most of all where that element is among its competing phases. In our tests, the formation energies of CoSb, Co₂P, Zr₂Co, HfCo₂, FeGe, FeSi and Cr₃Si lay about 0.1 to 0.2 eV per atom above measured ones, but those of Pt's alloys with Cr or Fe (CrPt₃, FePt, FePt₃ and Fe₃Pt) lay about as far below."], "structure": {"cell": {"a": 6.796}, "sites": [["Nb", "4a", 0, 0, 0], ["Cr", "16e", 0.6237, 0.6237, 0.6237], ["Ga", "4c", 0.25, 0.25, 0.25]], "relaxed_in": "r²SCAN", "before_relaxation": {"source": "a calculated one from the Alexandria database", "space_group": "F-43m", "cell": {"a": 6.844}, "sites": [["Nb", "4a", 0, 0, 0], ["Cr", "16e", 0.6237, 0.6237, 0.6237], ["Ga", "4c", 0.25, 0.25, 0.25]]}}, "values": {"formation_energy_eV_per_atom": 0.165, "energy_above_hull_meV_per_atom": 307, "cohesive_energy_eV_per_atom": 3.71, "band_gap_eV": 0.0, "states_at_fermi_level_per_eV_per_atom": 0.4, "unenhanced_sommerfeld_coefficient_mJ_per_K2_per_mol_of_atoms": 0.95, "density_g_per_cm3": 7.84, "volume_Å3_per_atom": 13.08, "magnetic_order": "none", "dimensions_of_bonding": 3, "is_polar": false, "nearest_neighbours_Å": {"Cr–Cr": 2.38, "Cr–Ga": 2.81, "Nb–Cr": 2.82}, "neighbours": {"Nb": "12 Cr at 2.82 Å and 4 Ga at 2.94 Å", "Cr": "6 Cr (3 at 2.38 and 3 at 2.43 Å), 3 Ga at 2.81 Å and 3 Nb at 2.82 Å [icosahedron]", "Ga": "12 Cr at 2.81 Å and 4 Nb at 2.94 Å"}, "lowest_mixture_of_other_formulas": [{"formula": "Cr", "share_of_atoms": 0.444}, {"formula": "Cr4Ga", "space_group": "I4/m", "share_of_atoms": 0.278, "formation_energy_eV_per_atom": -0.062, "structure_is_from": "Alexandria"}, {"formula": "Nb3Ga2", "space_group": "P4/mbm", "share_of_atoms": 0.278, "formation_energy_eV_per_atom": -0.449, "structure_is_from": "the Materials Project"}], "energy_above_that_mixture_meV_per_atom": 307}, "notes_on_the_results": {"notes": ["No lower state came from starting with parallel or opposed spins."]}, "run_times": {"relaxation_and_ground_state": ["The learned potential PET-OMat, first guess at the structure, which DFT may not use (6 atoms): 12 s on 4 vCPUs (Intel Xeon).", "r²SCAN single point, 18 runs: from 9 s (6 atoms, 432 k-points, light settings) to 80 s (12 atoms, 216 k-points, spin-polarised, light settings) on 4 vCPUs (Intel Xeon), summing to 11 min.", "r²SCAN relaxation (6 atoms, 8×8×8 k-mesh, 4 steps): 14 s on 4 vCPUs (Intel Xeon).", "r²SCAN relaxation, 4 runs (spin-polarised): from 33 s (6 atoms, 432 k-points, 9 steps) to 87 s (12 atoms, 216 k-points, 8 steps) on 16 vCPUs (Intel Xeon), summing to 4.0 min.", "r²SCAN single point with band energies (6 atoms, 8×8×8 k-mesh, bands at 108 k-points): 15 s on 4 vCPUs (Intel Xeon).", "Together these used 1.8 vCPU-hours."]}}